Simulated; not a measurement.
{"formula": "GaS", "space_group": "P6_3/mmc", "property": "core-level shift in X-ray photoemission", "of": {"line": "Ga 2p", "reference": "gallium, in space group 64"}, "method": {"name": "r²SCAN without spin–orbit coupling, with a core electron taken out of one atom in a supercell of 72 atoms, and the valence electrons relaxed (ΔSCF). Our own script subtracts the reference crystal's result", "program": "VASP 6.6.1, with our DFT code and pydefect 0.10.1 for a charged supercell's images", "known_error": "In our tests on 31 lines of mostly covalent crystals with a gap and no oxygen or halogen, it missed the measured shifts by 0.3 eV on average, usually too high, and by about 0.9 in diamond, AlN and ZnS, while in ionic oxides most shifts were about 1 eV too high."}, "notes": ["The hole leaves the supercell charged. The screening part includes a correction of +0.26 eV for its periodic images, with the electrons' permittivity of 4.9 to 6.4 that our DFT code gives in r²SCAN.", "Counted from the valence band's top, as the known error's measurements of such crystals are too, a shift tells as much of that top as of the atom's charge. Counted from the Fermi level, as most spectra are, the line would lie higher by up to that top's real distance from the conduction band. The top is r²SCAN's, whose error differs between kinds of state, so a small shift between two crystals with unlike tops may be the functional's.", "A positive shift is a higher binding energy than the reference's. The initial-state part is from the level's depth in the ground state, and the screening part is positive where the hole is screened less well than in the reference. Satellites, vibrations and surfaces are left out.", "The level's depth is from the crystal's own cell, and the screening part from two runs of the supercell with the same settings, with the hole and without. There the hole's atom is a species of its own, and the others may have softer PAW files.", "The reference was calculated at its measured structure.", "The remaining notes are on the crystal's structure and ground state.", "The gap in r²SCAN+rVV10 is typically 20 to 30% too narrow, by our tests."], "structure": {"cell": {"a": 3.581, "c": 15.507}, "sites": [["Ga", "4e", 0, 0, 0.1714], ["S", "4f", "1/3", "2/3", 0.1024]], "relaxed_in": "r²SCAN+rVV10", "starting_structure": "a calculated one from the Materials Project"}, "values": {"binding_energy_from_the_valence_band_top_eV": 1117.09, "binding_energy_shift_eV": 0.69, "initial_state_part_eV": -0.34, "screening_part_eV": 1.04, "counted_from": "the valence band's top", "reference_counted_from": "the Fermi level"}, "ground_state": {"method": "r²SCAN+rVV10", "program": "our DFT code", "energy_above_hull_meV_per_atom": 0, "magnetic_order": "none"}, "run_times": {"this_property": ["Our DFT code, r²SCAN DFPT permittivity and Born charges with their ground state (8 atoms, 128 k-points, 128-point k-mesh for the density and further k-points of its own for the field's response): 17 s on 16 vCPUs (AMD EPYC).", "pydefect, image-charge correction: 2 s on 4 vCPUs (Intel Xeon).", "Its runs, timed or not, include those on its reference."]}}